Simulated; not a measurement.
{"material": "amorphous B₆₄Si₃₁Sr₅ oxide", "family": "silicate glasses and oxynitrides", "design": {"base": "B", "second": "Sr", "second_percent": 5, "third": "Si", "third_percent": 31, "fourth": null, "fourth_percent": 0, "nitrogen": 0}, "nominal_atomic_percent": {"B": 24.33, "O": 61.98, "Si": 11.79, "Sr": 1.9}, "method": "One cell of this glass, which learned potentials quenched from the melt and DFT then relaxed. One cell's values scatter about the glass's. Springs kept the hot anions from pairing. So fast a quench leaves more disorder than a real glass has, and the composition may really crystallise or unmix. VASP then calculated the cells in r²SCAN+rVV10 at one k-point, without spin. A cell counts as relaxed if no force is over 0.15 eV/Å. A learned potential proposes how the ions follow a strain or a field, and directions in which it slides are pinned. That can leave one cell's modulus a fifth too high. The moduli are Voigt's averages, an upper bound. Neighbours are counted within 1.32 times the cation's usual distance to its three nearest anions, and their means are over the cations. The mean bond length averages each kind of bond's median. The formation energy is from the elements' crystals and molecules, whose runs had their own cutoff and k-meshes, with no correction. The electrons' responses are plain r²SCAN's. The spectrum is of independent electrons on a finer mesh, with the empty bands raised by HSE06's shift. Tauc's line is fitted where α is 30,000 to 200,000 per cm, and no gap is given where it ends well below the cells' lowest transitions. The index is at 633 nm, from ε∞ in a finite field, with that spectrum's dispersion.", "check_against_measurements": {"summary": "Against measurements on dense films and bulk glasses of oxides and oxynitrides, this method's mean error, and its root-mean-square error in a change, were: density 1% low and 5% (45 cases); Young's modulus 18% low and 21% (29 cases); index 1% high and 3% (34 cases); dielectric constant κ 3% low and 37% (76 cases); Tauc gap 13% low and 23% (31 cases, and 1 with no value). Over amorphous materials of all sorts, they were 1% high and 2% for 50 bond lengths, and 1% high and 13% for 53 coordination numbers. No formation energy or thermal conductivity was compared.", "properties": {"density": {"bar": "met", "least_change_taken_as_resolved": "12%"}, "Young's modulus": {"bar": "missed, with an error in a change of 21% (23% among films), against a bar of 11% and 64% for predicting no change", "least_change_taken_as_resolved": "26%"}, "refractive index": {"bar": "missed, with an error in a change of 4.1% among films, against a bar of 3.5% and 19% for predicting no change", "least_change_taken_as_resolved": "7%"}, "dielectric constant κ": {"bar": "missed, with an error in a change of 37% (45% among films), against a bar of 15% and 90% for predicting no change", "least_change_taken_as_resolved": "57%"}, "Tauc gap": {"bar": "missed, with an error in a change of 23%, against a bar of 9% and 39% for predicting no change", "least_change_taken_as_resolved": "26%"}, "mean bond length": {"bar": "missed, with an error in a change of 2.7% among films, against a bar of 2% and 22% for predicting no change", "least_change_taken_as_resolved": "4%"}, "mean coordination number": {"bar": "missed, with an error in a change of 13% (15% among films), against a bar of 10% and 69% for predicting no change", "least_change_taken_as_resolved": "17%"}}}, "atoms_in_the_cell": {"B": 24, "O": 62, "Si": 12, "Sr": 2}, "density_g_per_cm3": 2.233, "youngs_modulus_gpa": 33.873, "mean_coordination": 3.658, "mean_bond_length_angstrom": 1.606, "formation_energy_ev_per_atom": -2.735, "static_dielectric_constant": 4.276, "refractive_index": 1.492, "tauc_gap_ev": 7.412, "bulk_modulus_gpa": 22.658, "shear_modulus_gpa": 13.54, "electronic_dielectric_constant": 2.202, "hse06_gap_between_levels_at_gamma_ev": 6.366, "failures": [], "structure_from_the_learned_potential": {"cubic_cell_side_angstrom": 10.961, "positions_angstrom": {"B": [[7.166, 10.011, 5.014], [6.075, 5.1, 8.6], [2.574, 9.259, 9.531], [7.615, 2.164, 9.994], [10.112, 3.995, 5.118], [10.954, 9.638, 10.042], [8.923, 8.71, 10.71], [3.056, 2.949, 8.516], [6.219, 8.084, 6.523], [5.298, 4.675, 3.536], [8.875, 0.002, 9.661], [2.421, 6.787, 5.795], [0.316, 0.409, 5.829], [9.396, 2.66, 3.318], [8.74, 7.888, 7.317], [1.237, 5.086, 4.346], [10.268, 0.717, 2.308], [2.341, 1.929, 6.413], [6.589, 9.565, 2.694], [8.233, 6.402, 0.577], [3.761, 0.509, 5.226], [3.242, 0.071, 2.872], [5.11, 3.073, 1.514], [10.267, 2.727, 1.108]], "O": [[5.999, 6.824, 5.9], [6.121, 10.111, 1.513], [2.805, 7.736, 1.918], [10.36, 0.516, 6.802], [2.097, 10.377, 3.105], [6.344, 9.084, 5.506], [9.556, 3.331, 2.126], [1.812, 5.484, 5.525], [3.902, 1.981, 8.916], [9.338, 6.66, 7.408], [5.124, 0.1, 10.345], [5.706, 1.864, 1.241], [2.174, 2.823, 7.464], [3.097, 5.977, 10.942], [8.309, 0.007, 8.332], [3.698, 0.16, 1.588], [10.551, 10.346, 2.384], [1.347, 9.429, 10.028], [2.997, 9.827, 8.368], [9.569, 1.298, 3.329], [7.829, 3.444, 10.456], [9.194, 5.656, 0.023], [6.67, 8.199, 2.801], [7.628, 4.772, 6.204], [1.547, 5.723, 3.167], [5.055, 8.436, 7.41], [5.357, 4.747, 7.481], [0.319, 4.093, 4.356], [10.335, 10.763, 9.668], [3.949, 0.661, 3.882], [1.318, 1.351, 5.727], [10.249, 8.533, 10.537], [3.493, 8.516, 10.293], [5.356, 5.271, 9.776], [5.228, 5.937, 2.997], [8.241, 9.823, 10.384], [8.072, 7.72, 0.21], [9.612, 4.399, 8.675], [5.276, 0.013, 7.81], [6.499, 2.025, 9.179], [8.494, 1.219, 10.34], [7.32, 5.948, 1.485], [9.122, 3.282, 4.496], [2.938, 4.114, 9.243], [7.388, 5.406, 8.583], [3.61, 1.641, 6.014], [2.857, 7.455, 4.644], [7.002, 10.38, 3.678], [0.687, 8.203, 3.38], [10.471, 3.383, 10.894], [8.123, 10.684, 5.701], [3.732, 10.241, 5.81], [9.572, 8.956, 7.127], [5.309, 3.561, 2.753], [7.387, 8.074, 7.482], [5.172, 7.394, 0.808], [5.351, 4.48, 4.87], [2.387, 7.161, 7.039], [0.255, 10.315, 4.96], [4.299, 3.67, 0.584], [10.768, 1.462, 1.28], [10.03, 4.544, 6.347]], "Si": [[6.114, 6.887, 2.056], [3.961, 4.727, 10.377], [5.187, 0.362, 0.995], [6.088, 5.251, 6.094], [5.229, 1.069, 9.02], [8.7, 5.115, 7.408], [0.645, 9.807, 3.486], [3.558, 7.422, 0.544], [2.023, 7.281, 3.266], [9.058, 10.511, 7.002], [9.231, 4.218, 10.243], [4.226, 9.805, 7.292]], "Sr": [[0.929, 5.422, 7.858], [6.161, 8.678, 9.661]]}}, "structure_relaxed_by_dft": {"cubic_cell_side_angstrom": 10.946, "positions_angstrom": {"B": [[7.173, 10.003, 5.001], [6.063, 5.095, 8.604], [2.578, 9.286, 9.537], [7.577, 2.186, 9.997], [10.098, 3.987, 5.104], [0.006, 9.684, 10.062], [8.92, 8.712, 10.705], [3.04, 2.929, 8.51], [6.212, 8.077, 6.511], [5.287, 4.654, 3.534], [8.849, 0.029, 9.66], [2.423, 6.783, 5.805], [0.323, 0.411, 5.811], [9.368, 2.646, 3.308], [8.734, 7.888, 7.322], [1.248, 5.068, 4.336], [10.233, 0.691, 2.301], [2.342, 1.941, 6.381], [6.596, 9.546, 2.684], [8.246, 6.389, 0.578], [3.75, 0.514, 5.199], [3.222, 0.058, 2.837], [5.092, 3.051, 1.514], [10.249, 2.702, 1.095]], "O": [[5.996, 6.809, 5.898], [6.116, 10.085, 1.503], [2.829, 7.741, 1.933], [10.361, 0.528, 6.796], [2.061, 10.373, 3.061], [6.345, 9.075, 5.49], [9.533, 3.312, 2.112], [1.811, 5.474, 5.519], [3.875, 1.951, 8.899], [9.325, 6.657, 7.404], [5.134, 0.083, 10.307], [5.694, 1.848, 1.22], [2.166, 2.826, 7.443], [3.091, 5.974, 10.937], [8.292, 0.045, 8.324], [3.69, 0.137, 1.553], [10.497, 10.298, 2.378], [1.365, 9.513, 10.046], [3.001, 9.824, 8.36], [9.54, 1.282, 3.325], [7.805, 3.467, 10.459], [9.215, 5.65, 0.023], [6.675, 8.18, 2.801], [7.609, 4.747, 6.211], [1.573, 5.704, 3.155], [5.046, 8.428, 7.395], [5.337, 4.742, 7.485], [0.325, 4.073, 4.341], [10.311, 10.793, 9.675], [3.934, 0.639, 3.851], [1.327, 1.35, 5.693], [10.258, 8.564, 10.558], [3.485, 8.515, 10.292], [5.345, 5.243, 9.785], [5.227, 5.917, 2.987], [8.223, 9.813, 10.36], [8.079, 7.707, 0.205], [9.585, 4.374, 8.654], [5.277, 0.022, 7.771], [6.468, 2.053, 9.172], [8.442, 1.229, 10.359], [7.335, 5.936, 1.488], [9.104, 3.275, 4.489], [2.923, 4.093, 9.245], [7.374, 5.423, 8.582], [3.611, 1.658, 5.977], [2.859, 7.452, 4.649], [7.014, 10.37, 3.663], [0.687, 8.174, 3.379], [10.457, 3.359, 10.865], [8.132, 10.67, 5.694], [3.704, 10.237, 5.8], [9.568, 8.961, 7.157], [5.298, 3.539, 2.753], [7.377, 8.076, 7.478], [5.181, 7.377, 0.804], [5.333, 4.47, 4.871], [2.381, 7.147, 7.053], [0.253, 10.299, 4.946], [4.261, 3.644, 0.597], [10.75, 1.436, 1.276], [10.021, 4.553, 6.327]], "Si": [[6.122, 6.868, 2.056], [3.944, 4.709, 10.383], [5.184, 0.344, 0.973], [6.068, 5.236, 6.094], [5.222, 1.068, 8.991], [8.689, 5.112, 7.399], [0.628, 9.78, 3.471], [3.565, 7.417, 0.55], [2.033, 7.267, 3.265], [9.054, 10.518, 7.006], [9.22, 4.211, 10.23], [4.216, 9.798, 7.274]], "Sr": [[0.955, 5.354, 7.836], [6.159, 8.654, 9.642]]}}, "run_times": ["melt and quench on the learned potential PET-MAD-S 1.6 (with VASP's single points, to correct its pressure), 6 runs (97 to 100 atoms): 5,917 to 6,437 s each on 4 vCPUs (AMD EPYC).", "r²SCAN+rVV10 relaxation in VASP, 6 runs (97 to 100 atoms): 285 to 1,532 s each on 16 vCPUs (AMD EPYC, Intel Xeon).", "r²SCAN response to a field in VASP, 4 runs (97 to 100 atoms): 977 to 2,973 s each on 16 vCPUs (AMD EPYC).", "r²SCAN+rVV10 force constants in VASP, 4 runs (97 to 100 atoms): 657 to 1,171 s each on 16 vCPUs (AMD EPYC).", "r²SCAN+rVV10 elastic constants in VASP, 5 runs (97 to 100 atoms): 674 to 1,476 s each on 16 vCPUs (AMD EPYC, Intel Xeon).", "HSE06 levels in VASP, 4 runs (97 to 100 atoms): 112 to 204 s each on 16 vCPUs (AMD EPYC, Intel Xeon).", "r²SCAN optical spectrum in VASP, 4 runs (97 to 100 atoms): 401 to 582 s each on 16 vCPUs (AMD EPYC, Intel Xeon).", "r²SCAN+rVV10 elastic constants in VASP, with no result: 1,255 s on 16 vCPUs (AMD EPYC).", "r²SCAN response to a field in VASP (again, by damped steps, as the Born charges had missed their sum rule) (100 atoms): 3,403 s on 16 vCPUs (AMD EPYC)."]}